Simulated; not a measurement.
{"material": "CoSn₂ on α-Ga₂O₃(0001)", "family": "contacts to zinc oxide and gallium oxide", "design": {"semiconductor": "alpha-Ga2O3", "face": "(0001)", "contact": "CoSn2"}, "name": "CoSn₂ on α-Ga₂O₃(0001)", "semiconductor": "alpha-Ga2O3", "semiconductor_face": "(0001)", "contact": "CoSn2", "contact_structure": "relaxed from COD 1524261", "contact_space_group": "I4/mcm", "spin": "none, so any magnetic order is left out", "terminating_element": null, "segregated_element": null, "method": "Periodic cells of alternating semiconductor and contact, each with two interfaces and its own orientation of the contact, which takes the strain. The learned potential PET-MAD chose each cell's endings and arrangement. Our DFT code then relaxed all but the semiconductor's middle in r²SCAN (PAW, 480 eV). A barrier joins r²SCAN's Fermi level to the bulk's HSE06 band edges through the electrostatic potential in that middle, with spin–orbit coupling in the valence edge. It and the interface energy are means of the cell's two interfaces. The interface energy is against the bulk semiconductor and the strained contact, whose strain energy is the learned potential's, at the chemical potentials given, which are in the middle of any range that is left free, and against the pure element for any added atoms. That with no reservoir has each cell at the potentials that favour it least, of those that the two crystals allow. A relaxation has settled once its forces are under 0.12 eV/Å and the next step promises under 0.03 eV, or once they are under 0.35 eV/Å and two steps have gained under 0.03 eV.", "check_against_measurements": {"summary": "This method failed its comparison with measurements on such contacts. Against published electron barriers of 28 contacts on ZnO and β-Ga₂O₃, it was 0.57 eV off (root mean square), and 0.28 eV too low on average. The difference between two contacts was 0.75 eV off, which is worse than the 0.25 eV of predicting none, as it makes barriers vary with the metal far more than measured ones do. Compounds and interface energies are unchecked. That comparison came before the search was made to favour stoichiometric faces, and a rerun of most of its cases was still worse than predicting none. The calculated gaps of ZnO and β-Ga₂O₃ are only 2.50 and 4.19 eV, against a measured 3.35 (as quoted in Allen's thesis, University of Canterbury, 2008) and 4.88 (as quoted by Mock et al., Physical Review B 96, 245205, 2017), so hole barriers are probably too low. So these values are this method's, and aren't known to be a real contact's.", "properties": {}}, "notes": ["with one cell, the barrier is that of the arrangement found, and another search could give a different one", "every interface is clean and at 0 K; the search lets the outer 3 to 4 Å of each crystal mix, which for a reactive metal can take up most or all of the contact, as that may be only 11 Å thick", "the search is short and can miss the lowest arrangement, and the barriers have no image lowering or band bending", "the k-mesh is shifted to leave out the zone's centre, so states at a band's very edge aren't sampled; a negative barrier means that the Fermi level lies in the band, and its size is rough", "VASP supplied the band edges' small steps from the k-mesh to the true extrema, and the spin–orbit shift", "in choosing the cells, any more or less O than a stoichiometric face has was priced at whichever end of the semiconductor's range of chemical potentials favours it least"], "electron_barrier_eV": 1.29, "hole_barrier_eV": 3.34, "hse06_band_gap_eV": 4.62, "interface_energy_J_per_m2": 1.12, "interface_energy_with_no_reservoir_J_per_m2": 1.12, "values_are": "means over the cells", "cells_without_a_result": 0, "barrier_standard_error_eV": 0.27, "barrier_standard_error_is": "from the 0.27 eV by which such a contact's cells usually scatter", "chemical_potentials_against_the_elements_eV": {"Ga": -2.59, "O": -1.72, "Co": 0.03, "Sn": 0.03}, "cells": [{"contact_face": "(112)", "contact_strains_percent": [-3.3, -4.5], "area_angstrom2": 43.0, "formula": "Co10Ga40O60Sn20", "electron_barrier_eV": 1.29, "hole_barrier_eV": 3.34, "interface_energy_J_per_m2": 1.12, "k_mesh": [6, 4, 1], "largest_force_eV_per_angstrom": 0.11, "relaxation_settled": true, "thickest_mixed_layer_angstrom": 0.0, "contact_atoms": 30, "contact_atoms_over_3.6_angstrom_from_the_semiconductors": 20, "structure_from_the_learned_potential": {"lattice_angstrom": [[4.984, 0.0, 0.0], [0.0, 8.633, 0.0], [-1.552, 0.621, 35.776]], "species": ["Sn", "Co", "Sn", "Co", "Sn", "Sn", "Co", "Co", "Sn", "Sn", "Sn", "Ga", "Ga", "O", "O", "O", "O", "O", "O", "Ga", "Ga", "Ga", "Ga", "O", "O", "O", "O", "O", "O", "Ga", "Ga", "Ga", "Ga", "O", "O", "O", "O", "O", "O", "Ga", "Ga", "Ga", "Ga", "O", "O", "O", "O", "O", "O", "Ga", "Ga", "Ga", "Ga", "O", "O", "O", "O", "O", "O", "Ga", "Ga", "Ga", "Ga", "O", "O", "O", "O", "O", "O", "Ga", "Ga", "Ga", "Ga", "O", "O", "O", "O", "O", "O", "Ga", "Ga", "Ga", "Ga", "O", "O", "O", "O", "O", "O", "Ga", "Ga", "Ga", "Ga", "O", "O", "O", "O", "O", "O", "Ga", "Ga", "Ga", "Ga", "O", "O", "O", "O", "O", "O", "Ga", "Ga", "Sn", "Sn", "Sn", "Co", "Co", "Sn", "Sn", "Co", "Co", "Sn", "Sn", "Sn", "Sn", "Co", "Co", "Sn", "Sn", "Sn", "Sn"], "cartesian_positions_angstrom": [[1.986, 8.315, -16.604], [4.351, 4.734, -16.759], [1.854, 5.388, -16.527], [4.484, 0.426, -16.692], [3.242, 2.581, -15.61], [4.429, 6.783, -15.166], [3.369, 0.24, -14.33], [2.994, 4.804, -14.256], [0.83, 1.157, -14.218], [0.432, 4.119, -13.716], [2.374, 7.052, -12.873], [4.711, 0.145, -11.948], [2.644, 4.227, -11.953], [0.737, 7.174, -11.575], [0.763, 4.277, -11.406], [3.381, 2.753, -11.202], [3.219, 5.905, -11.196], [0.719, 1.488, -11.164], [3.086, 8.458, -11.104], [0.036, 5.76, -10.416], [2.383, 1.428, -10.298], [4.916, 2.84, -9.979], [2.571, 7.204, -9.676], [4.225, 4.44, -9.072], [1.524, 5.765, -9.054], [4.304, 7.072, -8.988], [1.652, 2.764, -8.998], [3.966, 1.432, -8.952], [1.711, 0.088, -8.922], [2.492, 4.288, -8.184], [4.976, 0.034, -8.097], [-0.0, 5.756, -7.551], [2.496, 1.443, -7.518], [3.236, 5.632, -6.787], [0.979, 4.321, -6.767], [3.25, 3.022, -6.752], [3.472, -0.008, -6.72], [0.756, 7.313, -6.725], [0.761, 1.315, -6.715], [0.003, 2.888, -5.903], [2.486, 7.185, -5.893], [4.983, -0.003, -5.28], [2.492, 4.317, -5.318], [1.737, 8.503, -4.486], [4.222, 1.574, -4.496], [1.514, 2.879, -4.502], [4.232, 4.195, -4.511], [1.736, 5.879, -4.501], [4.002, 7.185, -4.494], [2.492, 1.439, -3.657], [0.0, 5.755, -3.657], [0.0, 2.878, -3.064], [2.492, 7.194, -3.064], [0.757, 4.445, -2.24], [3.249, 2.75, -2.24], [0.979, 1.439, -2.24], [3.249, 0.128, -2.24], [0.757, 7.066, -2.24], [3.471, 5.755, -2.24], [2.492, 4.316, -1.417], [0.0, 0.0, -1.417], [2.492, 1.439, -0.823], [0.0, 5.755, -0.823], [4.228, 1.311, 0.0], [1.736, 3.006, 0.0], [4.005, 4.316, 0.0], [1.736, 5.627, 0.0], [4.228, 7.322, 0.0], [1.513, 8.633, 0.0], [0.0, 2.878, 0.823], [2.492, 7.194, 0.823], [2.492, 4.316, 1.417], [4.984, 8.633, 1.417], [3.249, 5.884, 2.24], [0.757, 4.188, 2.24], [3.471, 2.878, 2.24], [0.757, 1.567, 2.24], [3.249, 8.505, 2.24], [0.979, 7.194, 2.24], [0.0, 5.755, 3.064], [2.492, 1.439, 3.064], [0.0, 2.878, 3.657], [2.492, 7.194, 3.657], [1.736, 2.734, 4.5], [4.222, 4.442, 4.479], [1.512, 5.758, 4.484], [4.226, 7.075, 4.485], [1.748, 0.124, 4.536], [4.007, 1.437, 4.512], [2.487, 4.308, 5.284], [4.983, 8.637, 5.306], [0.007, 5.724, 5.868], [2.491, 1.466, 5.934], [3.273, 5.669, 6.683], [1.017, 4.322, 6.71], [3.33, 2.991, 6.75], [0.685, 7.319, 6.745], [3.461, 8.623, 6.803], [0.758, 1.317, 6.824], [2.415, 7.187, 7.442], [0.066, 2.912, 7.738], [2.599, 4.326, 8.061], [4.949, -0.003, 8.171], [1.895, 5.928, 8.864], [4.268, 4.266, 8.917], [1.603, 2.998, 8.961], [1.767, 8.482, 8.948], [4.222, 1.481, 9.153], [4.244, 7.216, 9.326], [0.266, 5.614, 9.701], [2.346, 1.525, 9.707], [2.62, 7.344, 10.639], [4.558, 1.652, 11.475], [4.171, 4.616, 11.984], [1.997, 0.959, 12.013], [1.639, 5.524, 12.096], [0.558, 7.616, 12.923], [1.754, 3.188, 13.362], [0.641, 1.033, 14.512], [0.508, 5.34, 14.45], [3.135, 0.385, 14.284], [3.006, 6.089, 14.366], [4.23, 3.19, 15.127], [0.511, 7.503, 16.002], [4.195, 5.341, 16.771], [4.23, 1.048, 16.759], [1.692, 4.623, 16.755], [1.749, 1.769, 16.781], [2.931, 7.52, 17.531], [4.197, 3.198, 18.408]]}, "structure_relaxed_in_r2scan": {"lattice_angstrom": [[4.984, 0.0, 0.0], [0.0, 8.633, 0.0], [-1.532, 0.636, 35.832]], "species": ["Sn", "Co", "Sn", "Co", "Sn", "Sn", "Co", "Co", "Sn", "Sn", "Sn", "Ga", "Ga", "O", "O", "O", "O", "O", "O", "Ga", "Ga", "Ga", "Ga", "O", "O", "O", "O", "O", "O", "Ga", "Ga", "Ga", "Ga", "O", "O", "O", "O", "O", "O", "Ga", "Ga", "Ga", "Ga", "O", "O", "O", "O", "O", "O", "Ga", "Ga", "Ga", "Ga", "O", "O", "O", "O", "O", "O", "Ga", "Ga", "Ga", "Ga", "O", "O", "O", "O", "O", "O", "Ga", "Ga", "Ga", "Ga", "O", "O", "O", "O", "O", "O", "Ga", "Ga", "Ga", "Ga", "O", "O", "O", "O", "O", "O", "Ga", "Ga", "Ga", "Ga", "O", "O", "O", "O", "O", "O", "Ga", "Ga", "Ga", "Ga", "O", "O", "O", "O", "O", "O", "Ga", "Ga", "Sn", "Sn", "Sn", "Co", "Co", "Sn", "Sn", "Co", "Co", "Sn", "Sn", "Sn", "Sn", "Co", "Co", "Sn", "Sn", "Sn", "Sn"], "cartesian_positions_angstrom": [[1.99, 8.313, -16.626], [4.333, 4.707, -16.76], [1.838, 5.361, -16.549], [4.486, 0.405, -16.706], [3.24, 2.562, -15.594], [4.387, 6.778, -15.205], [3.353, 0.214, -14.307], [2.94, 4.818, -14.258], [0.812, 1.129, -14.235], [0.391, 4.116, -13.801], [2.383, 7.021, -12.862], [4.728, 0.147, -11.951], [2.615, 4.216, -11.954], [0.765, 7.18, -11.518], [0.771, 4.259, -11.321], [3.375, 2.769, -11.158], [3.227, 5.897, -11.17], [0.726, 1.483, -11.124], [3.119, 8.472, -11.067], [0.036, 5.758, -10.401], [2.394, 1.426, -10.278], [4.932, 2.856, -9.979], [2.573, 7.199, -9.688], [4.227, 4.443, -9.028], [1.527, 5.773, -9.014], [4.297, 7.074, -8.958], [1.661, 2.759, -8.955], [3.976, 1.444, -8.918], [1.721, 0.078, -8.892], [2.494, 4.293, -8.181], [4.978, 0.036, -8.1], [0.001, 5.755, -7.551], [2.498, 1.446, -7.517], [3.242, 5.635, -6.756], [0.978, 4.324, -6.74], [3.248, 3.021, -6.723], [3.47, -0.004, -6.699], [0.753, 7.31, -6.699], [0.764, 1.314, -6.693], [0.003, 2.889, -5.903], [2.487, 7.187, -5.892], [4.984, -0.003, -5.286], [2.492, 4.319, -5.32], [1.734, 8.503, -4.47], [4.226, 1.57, -4.476], [1.515, 2.883, -4.483], [4.228, 4.195, -4.49], [1.738, 5.878, -4.481], [4.003, 7.19, -4.474], [2.492, 1.439, -3.657], [0.0, 5.755, -3.657], [0.0, 2.878, -3.064], [2.492, 7.194, -3.064], [0.757, 4.445, -2.24], [3.249, 2.75, -2.24], [0.979, 1.439, -2.24], [3.249, 0.128, -2.24], [0.757, 7.066, -2.24], [3.471, 5.755, -2.24], [2.492, 4.316, -1.417], [0.0, 0.0, -1.417], [2.492, 1.439, -0.823], [0.0, 5.755, -0.823], [4.228, 1.311, 0.0], [1.736, 3.006, 0.0], [4.005, 4.316, 0.0], [1.736, 5.627, 0.0], [4.228, 7.322, 0.0], [1.513, 8.633, 0.0], [0.0, 2.878, 0.823], [2.492, 7.194, 0.823], [2.492, 4.316, 1.417], [4.984, 8.633, 1.417], [3.249, 5.884, 2.24], [0.757, 4.188, 2.24], [3.471, 2.878, 2.24], [0.757, 1.567, 2.24], [3.249, 8.505, 2.24], [0.979, 7.194, 2.24], [0.0, 5.755, 3.064], [2.492, 1.439, 3.064], [0.0, 2.878, 3.657], [2.492, 7.194, 3.657], [1.737, 2.735, 4.478], [4.219, 4.443, 4.459], [1.511, 5.758, 4.469], [4.229, 7.078, 4.466], [1.74, 0.122, 4.51], [4.008, 1.435, 4.491], [2.486, 4.306, 5.282], [4.981, 8.638, 5.306], [0.004, 5.721, 5.869], [2.49, 1.462, 5.931], [3.261, 5.678, 6.658], [1.006, 4.31, 6.681], [3.32, 2.997, 6.713], [0.687, 7.317, 6.719], [3.458, 8.617, 6.77], [0.757, 1.315, 6.782], [2.411, 7.192, 7.452], [0.05, 2.898, 7.737], [2.586, 4.329, 8.04], [4.95, 0.001, 8.155], [1.864, 5.915, 8.831], [4.254, 4.271, 8.882], [1.606, 2.986, 8.918], [1.757, 8.493, 8.928], [4.215, 1.498, 9.078], [4.216, 7.21, 9.27], [0.25, 5.611, 9.705], [2.37, 1.54, 9.711], [2.603, 7.371, 10.624], [4.595, 1.647, 11.553], [4.182, 4.635, 11.995], [2.046, 0.942, 12.015], [1.644, 5.544, 12.072], [0.597, 7.616, 12.96], [1.751, 3.199, 13.347], [0.655, 1.054, 14.515], [0.502, 5.355, 14.463], [3.149, 0.401, 14.304], [2.997, 6.082, 14.384], [4.242, 3.198, 15.157], [0.52, 7.513, 16.03], [4.201, 5.347, 16.809], [4.237, 1.049, 16.775], [1.696, 4.623, 16.789], [1.758, 1.774, 16.799], [2.935, 7.517, 17.557], [4.198, 3.198, 18.427]]}}], "run_times": ["structure search with the learned potential PET-MAD (130 atoms): 508 s on 16 vCPUs (AMD EPYC).", "r²SCAN relaxation in our DFT code (130 atoms): 234 s on 16 vCPUs (AMD EPYC).", "r²SCAN single point in our DFT code (130 atoms): 542 s on 16 vCPUs (AMD EPYC)."]}